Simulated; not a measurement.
{"formula": "C14H15BrN2O4", "space_group": "P2_1", "property": "electric field gradients and quadrupole couplings", "method": {"name": "r²SCAN+rVV10", "program": "dft", "known_error": "In our tests on 74 crystals, 83 quadrupole couplings of various elements lay typically 10% from the measured ones, and within 25% four times in five, though small ones can be far off."}, "notes": ["The gradients are for atoms at rest. Vzz is the tensor's principal value of largest size. A coupling is the size of eQVzz/h, for the isotope's tabulated quadrupole moment Q (Stone, IAEA, INDC(NDS)-0833, 2021). A site's number counts its element's sites in the structure's order.", "Our tests had no ²H, and no ¹⁴N in a molecule. Where water or a CH₃, NH₃ or NH₄ group turns, a measured coupling is an average, and can be far smaller.", "The remaining notes are on the crystal's structure and ground state.", "In a crystal of molecules, the gap in r²SCAN+rVV10 was typically 35 to 45% narrower than by G₀W₀ in our tests."], "caution": "Some of these results are doubtful; see the notes after them.", "values": {"sites": {"C1": {"Vzz_1e21_V_per_m2": 3.59, "asymmetry": 0.22}, "C2": {"Vzz_1e21_V_per_m2": 3.66, "asymmetry": 0.17}, "C3": {"Vzz_1e21_V_per_m2": 2.59, "asymmetry": 0.21}, "C4": {"Vzz_1e21_V_per_m2": -2.27, "asymmetry": 0.5}, "C5": {"Vzz_1e21_V_per_m2": 2.57, "asymmetry": 0.23}, "C6": {"Vzz_1e21_V_per_m2": -0.96, "asymmetry": 0.85}, "C7": {"Vzz_1e21_V_per_m2": 2.76, "asymmetry": 0.33}, "C8": {"Vzz_1e21_V_per_m2": -3.52, "asymmetry": 0.74}, "C9": {"Vzz_1e21_V_per_m2": 1.88, "asymmetry": 0.49}, "C10": {"Vzz_1e21_V_per_m2": 2.87, "asymmetry": 0.1}, "C11": {"Vzz_1e21_V_per_m2": 2.8, "asymmetry": 0.26}, "C12": {"Vzz_1e21_V_per_m2": 3.57, "asymmetry": 0.76}, "C13": {"Vzz_1e21_V_per_m2": 3.38, "asymmetry": 0.67}, "C14": {"Vzz_1e21_V_per_m2": -3.37, "asymmetry": 0.1}, "H1": {"Vzz_1e21_V_per_m2": 2.72, "asymmetry": 0.08, "isotope": "2H", "quadrupole_coupling_size_MHz": 0.188, "highest_NQR_line_MHz": 0.145}, "H2": {"Vzz_1e21_V_per_m2": 2.7, "asymmetry": 0.07, "isotope": "2H", "quadrupole_coupling_size_MHz": 0.186, "highest_NQR_line_MHz": 0.143}, "H3": {"Vzz_1e21_V_per_m2": 2.68, "asymmetry": 0.09, "isotope": "2H", "quadrupole_coupling_size_MHz": 0.185, "highest_NQR_line_MHz": 0.143}, "H4": {"Vzz_1e21_V_per_m2": 2.71, "asymmetry": 0.02, "isotope": "2H", "quadrupole_coupling_size_MHz": 0.187, "highest_NQR_line_MHz": 0.141}, "H5": {"Vzz_1e21_V_per_m2": 2.86, "asymmetry": 0.07, "isotope": "2H", "quadrupole_coupling_size_MHz": 0.198, "highest_NQR_line_MHz": 0.152}, "H6": {"Vzz_1e21_V_per_m2": 2.83, "asymmetry": 0.08, "isotope": "2H", "quadrupole_coupling_size_MHz": 0.196, "highest_NQR_line_MHz": 0.15}, "H7": {"Vzz_1e21_V_per_m2": 2.86, "asymmetry": 0.07, "isotope": "2H", "quadrupole_coupling_size_MHz": 0.198, "highest_NQR_line_MHz": 0.152}, "H8": {"Vzz_1e21_V_per_m2": 2.72, "asymmetry": 0.07, "isotope": "2H", "quadrupole_coupling_size_MHz": 0.188, "highest_NQR_line_MHz": 0.144}, "H9": {"Vzz_1e21_V_per_m2": 2.7, "asymmetry": 0.09, "isotope": "2H", "quadrupole_coupling_size_MHz": 0.187, "highest_NQR_line_MHz": 0.144}, "H10": {"Vzz_1e21_V_per_m2": 2.68, "asymmetry": 0.06, "isotope": "2H", "quadrupole_coupling_size_MHz": 0.185, "highest_NQR_line_MHz": 0.142}, "H11": {"Vzz_1e21_V_per_m2": 2.74, "asymmetry": 0.05, "isotope": "2H", "quadrupole_coupling_size_MHz": 0.189, "highest_NQR_line_MHz": 0.145}, "H12": {"Vzz_1e21_V_per_m2": 2.84, "asymmetry": 0.07, "isotope": "2H", "quadrupole_coupling_size_MHz": 0.197, "highest_NQR_line_MHz": 0.151}, "H13": {"Vzz_1e21_V_per_m2": 2.78, "asymmetry": 0.06, "isotope": "2H", "quadrupole_coupling_size_MHz": 0.192, "highest_NQR_line_MHz": 0.147}, "H14": {"Vzz_1e21_V_per_m2": 2.72, "asymmetry": 0.14, "isotope": "2H", "quadrupole_coupling_size_MHz": 0.188, "highest_NQR_line_MHz": 0.147}, "H15": {"Vzz_1e21_V_per_m2": 2.68, "asymmetry": 0.04, "isotope": "2H", "quadrupole_coupling_size_MHz": 0.185, "highest_NQR_line_MHz": 0.141}, "O1": {"Vzz_1e21_V_per_m2": 17.4, "asymmetry": 0.6, "isotope": "17O", "quadrupole_coupling_size_MHz": 10.8, "highest_NQR_line_MHz": 3.04}, "O2": {"Vzz_1e21_V_per_m2": -12.5, "asymmetry": 0.81, "isotope": "17O", "quadrupole_coupling_size_MHz": 7.73, "highest_NQR_line_MHz": 2.11}, "O3": {"Vzz_1e21_V_per_m2": -14.0, "asymmetry": 0.06, "isotope": "17O", "quadrupole_coupling_size_MHz": 8.64, "highest_NQR_line_MHz": 2.59}, "O4": {"Vzz_1e21_V_per_m2": 12.8, "asymmetry": 0.32, "isotope": "17O", "quadrupole_coupling_size_MHz": 7.91, "highest_NQR_line_MHz": 2.33}, "N1": {"Vzz_1e21_V_per_m2": -9.06, "asymmetry": 0.09, "isotope": "14N", "quadrupole_coupling_size_MHz": 4.48, "highest_NQR_line_MHz": 3.46}, "N2": {"Vzz_1e21_V_per_m2": -8.34, "asymmetry": 0.19, "isotope": "14N", "quadrupole_coupling_size_MHz": 4.12, "highest_NQR_line_MHz": 3.29}, "Br": {"Vzz_1e21_V_per_m2": 72.7, "asymmetry": 0.08, "Vzz_axis": "towards a neighbouring C", "isotope": "79Br", "quadrupole_coupling_size_MHz": 543, "highest_NQR_line_MHz": 272}}}, "structure": {"cell": {"a": 8.242, "b": 5.988, "c": 14.705, "beta": 97.76}, "sites": [["C", "2a", 0.017, 0, 0.0783], ["C", "2a", 0.1343, 0.3269, 0.1678], ["C", "2a", 0.1519, 0.5793, 0.5864], ["C", "2a", 0.162, 0.7871, 0.8775], ["C", "2a", 0.1648, 0.7225, 0.5133], ["C", "2a", 0.2032, 0.2059, 0.666], ["C", "2a", 0.2222, 0.367, 0.5899], ["C", "2a", 0.2498, 0.6508, 0.4433], ["C", "2a", 0.3056, 0.2656, 0.7576], ["C", "2a", 0.308, 0.3022, 0.5189], ["C", "2a", 0.3224, 0.4418, 0.4449], ["C", "2a", 0.3279, 0.0609, 0.821], ["C", "2a", 0.4143, 0.1304, 0.9166], ["C", "2a", 0.4233, 0.8914, 0.7791], ["H", "2a", 0.0818, 0.887, 0.1293], ["H", "2a", 0.0997, 0.4262, 0.9496], ["H", "2a", 0.0937, 0.0276, 0.0244], ["H", "2a", 0.0744, 0.1936, 0.6759], ["H", "2a", 0.0826, 0.6331, 0.6404], ["H", "2a", 0.1155, 0.5065, 0.1669], ["H", "2a", 0.1073, 0.8852, 0.51], ["H", "2a", 0.1637, 0.2717, 0.239], ["H", "2a", 0.2369, 0.2876, 0.1312], ["H", "2a", 0.2404, 0.0407, 0.6449], ["H", "2a", 0.2487, 0.3971, 0.7939], ["H", "2a", 0.364, 0.138, 0.5203], ["H", "2a", 0.3879, 0.3869, 0.3898], ["H", "2a", 0.3729, 0.6773, 0.019], ["H", "2a", 0.4271, 0.3246, 0.7474], ["O", "2a", 0.1674, 0.9785, 0.8277], ["O", "2a", 0.2886, 0.6973, 0.9144], ["O", "2a", 0.3385, 0.172, 0.9792], ["O", "2a", 0.4266, 0.6453, 0.0829], ["N", "2a", 0.0102, 0.7121, 0.8779], ["N", "2a", 0.4948, 0.765, 0.7407], ["Br", "2a", 0.2709, 0.8458, 0.343]], "relaxed_in": "r²SCAN+rVV10", "starting_structure": "a measured one from the Crystallography Open Database"}, "ground_state": {"method": "r²SCAN+rVV10", "program": "dft", "energy_above_hull_meV_per_atom": 253, "magnetic_order": "none"}, "notes_on_the_results": {"notes": ["Among the atoms of Br, Vzz lies along 2 different directions.", "By Löwdin's projections, Br's p orbital along the axis of Vzz holds 1.21 electrons, and the two across it 1.94 each on average. These counts move charge from anions to cations, so they compare only between sites with like neighbours, and to about 0.03 electron. In our tests such counts followed large changes of a gradient, but not always those of about 10%.", "Where the asymmetry is near 1, Vzz's sign and axis say little."]}, "run_times": {"this_property": ["r²SCAN+rVV10 single point with electric field gradients (72 atoms, 60 k-points): 30 s on 16 vCPUs (AMD EPYC).", "r²SCAN+rVV10 single point (72 atoms, 60 k-points): 60 s on 16 vCPUs (AMD EPYC).", "Together these used 24 vCPU-minutes."]}}